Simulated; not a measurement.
{"formula": "BaO", "space_group": "Fm-3m", "property": "the electronic and static permittivities, Born charges and optical vibrations at Γ", "method": {"name": "the dielectric response, starting from the crystal as relaxed in r²SCANh", "program": "our DFT code", "run_in": "r²SCANh", "as_run": ["Our DFT code calculated the response to a field and the vibrations at Γ by perturbation theory in r²SCANh, for the relaxed crystal."], "by_quantity": ["birefringence: r²SCANh, of the electrons alone, at long wavelengths; in size", "refractive index: r²SCANh, of the electrons alone, at long wavelengths"], "in_general": "Perturbation theory gives the electronic permittivity and, except in most magnets, the Born charges. Where it can't take the ground state's functional, another stands in. Harmonic vibrations give the ions' part. Against measurements, r²SCAN's electronic permittivity was typically 5% off (HSE06's 2%), at worst 31% high or 66% low, and the top frequency 3%. Across 120 crystals, r²SCAN's static permittivity was typically 4% off below 20, and 21% above. Our DFT code gives the electrons' response and force constants. A repeat uses VASP. Our own scripts take slopes where runs give only forces or Berry phases, impose symmetry and sum rules, find the modes, and apply Gonze and Lee's formulas."}, "notes": ["Our DFT code calculated the response to a field and the vibrations at Γ by perturbation theory in r²SCANh, for the relaxed crystal."], "structure": {"cell": {"a": 5.535}, "sites": [["Ba", "4a", 0, 0, 0], ["O", "4b", 0.5, 0.5, 0.5]], "relaxed_in": "r²SCANh", "starting_structure": "a measured one from the Crystallography Open Database"}, "values": {"electronic_permittivity": 3.71, "static_permittivity": 51.8, "refractive_index": 1.926, "birefringence": 0, "lowest_optical_vibration_at_Γ_in_cm⁻¹": 110, "highest_vibration_at_Γ_without_the_longitudinal_shift_in_cm⁻¹": 110, "highest_vibration_at_Γ_with_the_longitudinal_shift_in_cm⁻¹": 412}, "notes_on_the_results": {"notes": ["Electronic permittivity ε∞, with the ions held: 3.71. Well below the gap and above the vibrations, the mean gives a refractive index of 1.926.", "Born charges in e, as means over directions: Ba +2.69, O −2.69.", "Static permittivity, with the ions free and the cell held: 51.8. The ions' part comes from the vibration at 110 cm⁻¹, whose kinetic energy is 90% O and 10% Ba.", "Optical vibrations at Γ, without the longitudinal shift, in cm⁻¹: 110* (×3). Those marked * are infrared-active. With the field that a long polar wave brings, the highest frequency in any direction is 412 cm⁻¹."]}, "run_times": {"this_calculation": ["Our DFT code, r²SCANh DFPT Γ-point phonons with their ground state (2 atoms, 7×7×7 k-mesh): 21 s on 16 vCPUs (Intel Xeon).", "Our DFT code, r²SCANh single point (2 atoms, 5×5×5 k-mesh): 3 s on 16 vCPUs (Intel Xeon).", "Our DFT code, r²SCANh DFPT permittivity and Born charges with their ground state (2 atoms, 5×5×5 k-mesh): 7 s on 16 vCPUs (Intel Xeon).", "Together these used 8.3 vCPU-minutes."]}}